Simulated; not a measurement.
{"step": "N2H4* → NH2NH* + H*", "covered_by": "(MeCp)*, 3 in the cell, or 1.9 a nm²", "abbreviations": {"MeCp": "methylcyclopentadienyl, C6H7"}, "face": "Ir(111)", "about": "Part of a network of reactions for the thermal atomic layer deposition of Ir on itself. The slab was cut from the crystal at rev-vdW-DF2's lattice (a = 3.859 Å), and is 11.1 Å thick, with its lowest 67% of atoms held. In rev-vdW-DF2's tests of this slab with Cl, CO and an adatom, a finer k-mesh than the energies' moved an energy of adsorption by up to 0.02 eV (1.0%), a wider cell (where the site was the same) by 0.05 eV (2.3%), and more held layers by 0.06 eV (2.9%), where the percentages are of those energies' mean size.", "method": "Plane-wave PAW DFT in our DFT code. rev-vdW-DF2 made the structures and vibrations, from starts that learned potentials proposed, and r²SCAN+rVV10, optB88-vdW and RPBE are single points on those structures. optB88-vdW is close kin to rev-vdW-DF2, so their agreement shows little. RPBE has no dispersion, so it binds large fragments too weakly, to the slab and to each other. A star marks what is adsorbed. Energies are electronic, with no zero-point energy unless they say so. PET-MAD ran with D3 dispersion. The slab is Ir150, with its lowest 100 atoms held, in a cell of 1.61 nm² by 27.5 Å, with a dipole correction. Its k-mesh is 2×2 shifted for structures and 3×3 shifted for energies, which are extrapolated from a Gaussian smearing of 0.2 eV. Each energy had a search for lower electronic states. rev-vdW-DF2's also tested for a magnet, and the other methods have spin only where it found one. In a bond or a structure the slab's atoms are marked (s) and the layer's (l), and z is from the slab's highest atom under the layer alone. Atoms count as bonded within 1.22 times the sum of their covalent radii plus 0.1 Å, and hollows of different stacking aren't told apart. Wavenumbers are with the slab held still, so by the reduced mass the stretch of a bond to one of its atoms is too low, by up to about half where that atom is much the lighter. The layer is held still too, so the stretch of a heavy atom's bond to one of its light atoms can be several times too low. The layer's copies are spectators, and whatever the equation names is added to them. Every structure has that same count, which stay whole on the slab but are arranged anew, and its energy is taken against the layer alone, as its own search arranged it, which needn't be the lowest way. What is added can squeeze the spectators into the rest of a small cell, which can cost more than on a wide face at this coverage. Only a metal atom that is added, bare or in a complex, may bond to spectators, and not if one of its ligands is their like. Any other bond to one counts as another species, and so as another step. Whether such a layer would form, or last at a process's temperature, isn't tested here. Each reactant and product is at its lowest found, in a cell of its own with the whole layer.", "the_layer_alone_in_rev-vdW-DF2": {"copies_by_their_bonds": {"C to 1 Ir (×5)": 3}}, "search": "The learned potential PET-MAD began 18 scans and 40 guesses with the bonds half made, tried tops in 64 further arrangements of the spectators, and refined the lowest. DFT tried 3 of its lowest paths, and a lower one may exist. Moves between sites, of the spectators too, are taken to be faster than the step.", "known_errors": ["Against 15 barriers of small molecules on Ru, Rh, Ir and NiAl, derived from measurements (three are those of functionals that match molecular beams, one of them RPBE), the mean absolute error was 0.41 eV (46% of the mean size) in rev-vdW-DF2, 0.50 (55%) in r²SCAN+rVV10, 0.35 (39%) in optB88-vdW and 0.16 (18%) in RPBE. On average rev-vdW-DF2 put the 7 from the gas 0.56 eV (77%) too low, the 5 splittings on the surface 0.29 eV (31%) too low and the 3 recombinations 0.28 eV (22%) too high. In rev-vdW-DF2, 29 differences between them of over 0.2 eV (0.87 on average) were 58% off, and 86% had the right sign. So rev-vdW-DF2 missed our pass mark (0.2 eV and 25%, with differences under 50% off and 85% right in sign). RPBE met it. Trends between faces are barely tested. No measured case had a halogen, a precursor or a large ligand, or was on Mo or a silicide.", "That check is of clean faces. Among spectators only two values were checked, water's binding among O on Ru and CO's barrier to burning among O on Rh (with 0.44 of a layer, against the measured 0.5), and the mean absolute error was 0.18 eV (20% of the mean size) in rev-vdW-DF2, 0.33 (37%) in r²SCAN+rVV10, 0.18 (21%) in optB88-vdW and 0.27 (30%) in RPBE. These are too few for a pass.", "A lower arrangement may exist. A fragment that is no step's reactant has seldom had such a start.", "Of 161 random states and tops on covered faces, a search twice as long from another seed found one lower by over 0.1 eV for 29 (18%), by 1.12 eV at most, and only a higher one for 25. It found one for 1 of the 2 that had none.", "In 14 random cases with no spin in the narrower cells, VASP's r²SCAN+rVV10 gave the saddles' heights over their two ends within 0.008 eV of this program's on average (1.0% of their mean size), and 0.04 eV at worst."], "outcome": "The top is a saddle that was converged on DFT's forces, with a negative curvature along its mode. DFT relaxations from its two sides gave the structures before and after it. Those could stop at 0.05 eV/Å, so either may be a shelf and no true minimum.", "top_above_the_reactants_eV": {"covered": {"rev-vdW-DF2": 0.73, "r²SCAN+rVV10": 0.75, "optB88-vdW": 0.79, "RPBE": 0.84, "range": "0.11 eV, 14% of their mean size (0.06 eV without RPBE)"}, "clean": {"rev-vdW-DF2": 0.69, "r²SCAN+rVV10": 0.74, "optB88-vdW": 0.71, "RPBE": 0.72}}, "top_above_the_free_molecule_eV": {"covered": {"rev-vdW-DF2": -0.51, "r²SCAN+rVV10": -0.7, "optB88-vdW": -0.46, "RPBE": 0.53, "range": "1.23 eV, 224% of their mean size (0.24 eV without RPBE)", "signs": "differ, but only by RPBE's"}, "clean": {"rev-vdW-DF2": -1.04, "r²SCAN+rVV10": -1.26, "optB88-vdW": -0.93, "RPBE": -0.02}}, "top_above_the_products_eV": {"covered": {"rev-vdW-DF2": 0.95, "r²SCAN+rVV10": 1.09, "optB88-vdW": 0.94, "RPBE": 0.77, "range": "0.32 eV, 34% of their mean size (0.15 eV without RPBE)"}, "clean": {"rev-vdW-DF2": 1.02, "r²SCAN+rVV10": 1.14, "optB88-vdW": 1.01, "RPBE": 0.96}}, "reaction_energy_eV": {"covered": {"rev-vdW-DF2": -0.22, "r²SCAN+rVV10": -0.34, "optB88-vdW": -0.15, "RPBE": 0.07, "range": "0.41 eV, 210% of their mean size (0.19 eV without RPBE)", "signs": "differ, but only by RPBE's"}, "clean": {"rev-vdW-DF2": -0.33, "r²SCAN+rVV10": -0.4, "optB88-vdW": -0.3, "RPBE": -0.24}}, "rise_of_the_top_from_the_clean_face_eV": {"rev-vdW-DF2": 0.53, "r²SCAN+rVV10": 0.56, "optB88-vdW": 0.47, "RPBE": 0.55, "range": "0.09 eV, 17% of their mean size (0.09 eV without RPBE)", "signs": "agree"}, "rates": {"about": "By transition-state theory, at kT/h over the highest in free energy of the top and the two sides, with no tunnelling, diffusion or count of equivalent paths. Where two fragments meet, a constant is per site, and is to be multiplied by both coverages. The adsorbate's atoms vibrate harmonically on a rigid slab, with imaginary modes and those under 50 cm⁻¹ raised to that, which understates the entropy of what is loosely bound. They leave out the layer's own vibrations and the entropy of its arrangements.", "°C": [200, 300, 400], "forward": {"rev-vdW-DF2_zero_point_change_to_the_top_eV": -0.2, "rev-vdW-DF2_prefactor_over_the_top_at_300_°C_per_s": "4.9e+11", "log10_rate_constant_per_s": {"rev-vdW-DF2": [6.0, 7.0, 7.7], "r²SCAN+rVV10": [5.7, 6.8, 7.5], "optB88-vdW": [5.3, 6.4, 7.3], "RPBE": [4.8, 6.0, 6.9], "range": [1.2, 1.0, 0.8], "range_without_RPBE": [0.7, 0.6, 0.4]}}, "backward": {"rev-vdW-DF2_zero_point_change_to_the_top_eV": -0.08, "rev-vdW-DF2_prefactor_over_the_top_at_300_°C_per_s": "1.0e+13", "log10_rate_constant_per_s": {"rev-vdW-DF2": [3.7, 5.3, 6.5], "r²SCAN+rVV10": [2.1, 4.1, 5.4], "optB88-vdW": [3.8, 5.4, 6.6], "RPBE": [5.6, 6.9, 7.9], "range": [3.5, 2.8, 2.5], "range_without_RPBE": [1.7, 1.3, 1.2]}}, "from_the_gas": {"about": "Of an ideal gas that is trapped at every collision, and then either leaves or takes this step, on 15 sites a nm². It assumes a free way to where the path begins, which may be a ready hole in the layer, so the real chance may be orders of magnitude lower.", "collisions_per_site_and_s_at_10_Pa": [14000.0, 13000.0, 12000.0], "log10_chance_per_collision_if_the_way_in_is_free": {"rev-vdW-DF2": [0.0, -0.1, -0.3], "r²SCAN+rVV10": [0.0, 0.0, 0.0], "optB88-vdW": [0.0, -0.1, -0.4], "RPBE": [-9.2, -8.3, -7.7], "range": [9.2, 8.3, 7.7], "range_without_RPBE": [0.0, 0.1, 0.4]}}}, "in_rev-vdW-DF2": {"apart": {"N2H4*": "N to 1 Ir", "H*": "H to 1 Ir", "NH2NH*": "N to 2 Ir; N to 1 Ir"}, "along_the_path": {"before": {"eV_against_the_top_on_the_structures_mesh": -0.51, "parting_N4–H6_Å": 1.03, "bonded": "N to 1 Ir (×2)"}, "top": {"eV_against_the_top_on_the_structures_mesh": 0.0, "parting_N4–H6_Å": 1.42, "bonded": "N to 1 Ir (×2); H to 1 Ir"}, "after": {"eV_against_the_top_on_the_structures_mesh": -0.69, "parting_N4–H6_Å": 2.8, "bonded": "N to 1 Ir (×2); H to 1 Ir"}}, "at_the_top": {"bonds_to_the_slab_Å": {"N1–Ir(s)": [2.15], "N4–Ir(s)": [2.11], "H6–Ir(s)": [1.78]}, "own_bonds_Å": {"N1–H2": 1.03, "N1–H3": 1.03, "N1–N4": 1.45, "N4–H5": 1.03}, "bader_charge_e": 0.01, "bader_charges_e": {"N1": -0.66, "H2": 0.38, "H3": 0.38, "N4": -0.63, "H5": 0.34, "H6": 0.19}, "work_function_eV": {"the_layer_alone": 4.01, "with_it": 3.52}, "wavenumbers_cm-1": "1132i 166 214 319 379 489 605 657 875 939 1038 1150 1183 1268 1520 3250 3260 3347", "to_the_nearest_spectators_Å": ["H5–H(l) 2.52", "H3–H(l) 2.61", "H2–H(l) 2.82"], "structure_Å": "N1 0.00 0.00 1.91; H2 0.78 0.57 2.25; H3 -0.84 0.13 2.48; N4 0.36 -1.41 1.85; H5 0.90 -1.69 2.68; H6 -0.89 -1.91 1.40; Ir(s) -0.33 0.53 -0.15; Ir(s) 1.02 -1.84 -0.11; Ir(s) -1.76 -1.87 -0.16; H(l) 3.40 -1.99 2.54; H(l) -1.41 2.68 2.55; H(l) 2.50 2.78 2.59"}}, "notes": ["Some of the clean face's values are from a cell of another width."], "doubts": ["The barrier to getting through the layer from the gas has no estimate here, and may be what limits this step."], "run_times": ["a search for a fragment's layers with the learned potential PET-MAD (241 atoms): 2,875 s on 16 vCPUs (AMD EPYC).", "anneals by molecular dynamics, and relaxations with a learned potential, and not DFT (189 atoms): 151 s on one shared H100.", "relaxations with a learned potential, and not DFT (189 atoms): 2 s on one shared H100.", "rev-vdW-DF2 relaxation of a slab in our DFT code, 4 runs (189 atoms): 233 to 504 s each on 16 vCPUs (AMD EPYC).", "a run of our DFT code that needed more memory, 3 runs (189 to 195 atoms): 253 to 425 s each on 16 vCPUs (AMD EPYC).", "rev-vdW-DF2 single point on a slab in our DFT code, with a search for lower electronic states, 3 runs (189 to 195 atoms): 839 to 916 s each on 32 vCPUs (AMD EPYC).", "a search for a fragment's poses with the learned potential PET-MAD (156 atoms): 227 s on 16 vCPUs (AMD EPYC).", "a search for a step's saddles with the learned potential PET-MAD, 2 runs (156 to 195 atoms): 801 to 2,826 s each on 16 vCPUs (AMD EPYC, Intel Xeon).", "a search for a fragment's poses among spectators with the learned potential PET-MAD (195 atoms): 744 s on 16 vCPUs (AMD EPYC).", "rev-vdW-DF2 search for a saddle and its ends in our DFT code, with the learned potential PET-MAD choosing the steps (195 atoms): 2,399 s on 16 vCPUs (Intel Xeon).", "r²SCAN+rVV10 single point on a slab in our DFT code, with a search for lower electronic states, 2 runs (189 to 195 atoms): 687 to 792 s each on 16 vCPUs (AMD EPYC, Intel Xeon).", "optB88-vdW single point on a slab in our DFT code, with a search for lower electronic states, 2 runs (189 to 195 atoms): 238 to 697 s each on 16 vCPUs (AMD EPYC, Intel Xeon).", "RPBE single point on a slab in our DFT code, with a search for lower electronic states, 2 runs (189 to 195 atoms): 202 to 256 s each on 16 vCPUs (AMD EPYC).", "rev-vdW-DF2 single point on a slab in our DFT code, with a search for lower electronic states (189 atoms): 169 s on 16 vCPUs (AMD EPYC).", "rev-vdW-DF2 force constants of an adsorbate by finite differences in our DFT code (195 atoms): 2,276 s on 16 vCPUs (AMD EPYC)."]}